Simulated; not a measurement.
{"formula": "Ga4SbAs3", "space_group": "P-43m", "property": "phonon-limited carrier mobility", "of": {"carriers": "holes"}, "method": {"name": "An attempt at the Boltzmann equation with all phonons and electron–phonon matrix elements in PBEsol at the structure given", "program": "ABINIT 10.8.3"}, "notes": ["The remaining notes are on the crystal's structure and ground state.", "The ground state's two gaps alone don't show whether spin–orbit coupling has inverted the bands.", "With spin–orbit coupling a gap in r²SCAN+rVV10 is usually too narrow, unless the bands are inverted, so it needn't be nearer the real one than the gap without."], "caution": "Some of these results are doubtful; see the notes after them.", "structure": {"cell": {"a": 5.764}, "sites": [["Ga", "4e", 0.2584, 0.2584, 0.2584], ["Sb", "1a", 0, 0, 0], ["As", "3c", 0, 0.5, 0.5]], "relaxed_in": "r²SCAN+rVV10", "starting_structure": "an ordered model of a disordered alloy, made by putting other elements into a structure from the Materials Project or the Crystallography Open Database and relaxing it with the learned potential PET-OMat"}, "values": {"drift_mobility_300K_cm2_per_V_s": null}, "ground_state": {"method": "r²SCAN+rVV10", "program": "our DFT code", "energy_above_hull_meV_per_atom": 29, "magnetic_order": "none"}, "notes_on_the_results": {"notes": ["No value is given, since we calculate the scattering in PBEsol, in which this crystal's valence and conduction bands overlap or lie under 0.1 eV apart, or else meet once spin–orbit coupling is added.", "The remaining notes are on the crystal's structure and ground state.", "In r²SCAN+rVV10, a gap as narrow as this crystal's is often half the real one, or less."], "on_the_method": {"known_error": "It leaves out defects, dopants, polarons and two-phonon scattering, and our tests, in which ten mobilities came out 0.7 to 3.2 times those measured, had no run that failed a check, as this one did."}}, "run_times": {"this_property": ["ABINIT, PBEsol search for band valleys with its ground state (8 atoms): 3.2 min on 32 vCPUs (AMD EPYC)."]}}